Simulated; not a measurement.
{"formula": "CaGa2S4", "space_group": "Cccm", "property": "spin–orbit splittings at the band edges", "method": {"name": "r²SCAN with spin–orbit coupling", "program": "dft", "known_error": "In our tests on 11 semiconductors with no atom heavier than tellurium, r²SCAN's split-off energies were typically 5% under the measured ones (in Carrier and Wei, arXiv:cond-mat/0403409), while its gaps are usually too narrow, and its spin splittings have had only one test against measurement (Sakano et al., arXiv:1205.3005)."}, "notes": ["The bands, and so the gap, were made self-consistent with spin–orbit coupling, with no atom moved.", "The crystal has an inversion, which with time reversal keeps every level twofold, so no band's spins are split.", "Coordinates of k are in the reciprocal axes of the conventional cell.", "The remaining notes are on the crystal's structure and ground state.", "A real form can lie above another if it is made at high pressure or temperature. DFT can also misrank two forms, as r²SCAN puts rutile above anatase, and hcp Co above bcc.", "The gap in r²SCAN is typically 20 to 30% too narrow, by our tests."], "caution": "The crystal's structure or ground state is in some doubt; see the notes after the results.", "values": {"r²SCAN_gap_without_the_coupling_eV": 3.06, "r²SCAN_gap_with_the_coupling_eV": 3.06, "valence_top_at": "near k = (0, 0, 0.49)", "conduction_bottom_at": "zone-boundary point k = (0, 1, 0)", "valence_spin_splitting_meV": 0, "valence_spin_splitting_coefficient_α_eV_Å": 0, "conduction_spin_splitting_meV": 0, "conduction_spin_splitting_coefficient_α_eV_Å": 0}, "measured": ["Measured on CaGa2S4 (orthorhombic, Fddd): band gap 4.2 eV."], "structure": {"cell": {"a": 6.011, "b": 10.149, "c": 10.18}, "sites": [["Ca", "4a", 0, 0, 0.25], ["Ga", "8l", 0.0016, 0.2663, 0], ["S", "8k", 0.25, 0.25, 0.1697], ["S", "8l", 0.227, 0.9186, 0]], "relaxed_in": "r²SCAN", "starting_structure": "a calculated one from the Materials Project"}, "ground_state": {"method": "r²SCAN", "program": "dft", "energy_above_hull_meV_per_atom": 18, "magnetic_order": "none"}, "notes_on_the_results": {"notes": ["Without the coupling, neither edge is a threefold level that lies clear of the other bands, so no split-off energy is given.", "The remaining notes are on the crystal's structure and ground state.", "The crystal lies 18 meV per atom above another structure of this formula, one from the Materials Project in space group Fddd."]}, "run_times": {"this_property": ["r²SCAN+SOC single point with band energies (14 atoms, 32 k-points, with a search for the band edges): 3.2 min on 16 vCPUs (AMD EPYC)."]}}